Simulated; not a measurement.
{"formula": "Sc6Ni5Cu", "space_group": "Cmmm", "property": "relaxed structure and formation energy", "method": {"name": "r²SCAN", "program": "dft", "known_error": "On alloys and other crystals with few anions or none in our tests, it missed measured formation enthalpies by 0.05 eV per atom and volumes by 1.5% on average. Its competing phases and elements may have used any of our builds. Put on one zero, their energies agreed within 0.13 meV per atom in nine of ten, but about one magnetic run in fifty ended in another state."}, "notes": ["A learned potential took the relaxation's first steps, and DFT finished it. No distortion of lower symmetry was looked for, except any that an order of spins or orbitals brings, so the crystal may be unstable against one.", "The hull is built from a list of measured and predicted phases of these elements, in the same method. Most of those were relaxed by a learned potential and then loosely by DFT, which in a few left the potential's cell as it was.", "In our tests the cohesive energies of 22 transition metals missed by 0.4 eV per atom on average, and a compound carries its elements' errors in proportion.", "The states at the Fermi level are averaged over about 0.1 eV.", "A label such as Sc1 counts that element's sites, in the structure's order.", "The formation energy is relative to hcp Sc (ferromagnetic in r²SCAN, unlike the real metal; the moments lower that metal by about 40 meV per Sc atom), ferromagnetic fcc Ni and fcc Cu.", "Our list of phases has no other structure of this formula, so none was compared."], "structure": {"cell": {"a": 4.472, "b": 13.416, "c": 6.318}, "sites": [["Sc", "4k", 0, 0, 0.2457], ["Sc", "8n", 0, 0.3317, 0.2477], ["Ni", "2b", 0.5, 0, 0], ["Ni", "4i", 0, 0.1664, 0], ["Ni", "4j", 0, 0.1673, 0.5], ["Cu", "2c", 0.5, 0, 0.5]], "relaxed_in": "r²SCAN", "before_relaxation": {"source": "a calculated one from the Alexandria database", "space_group": "Cmmm", "cell": {"a": 4.51, "b": 13.5, "c": 6.363}, "sites": [["Sc", "4k", 0, 0, 0.2461], ["Sc", "8n", 0, 0.3318, 0.2482], ["Ni", "2b", 0.5, 0, 0], ["Ni", "4i", 0, 0.1666, 0], ["Ni", "4j", 0, 0.1667, 0.5], ["Cu", "2c", 0.5, 0, 0.5]]}}, "values": {"formation_energy_eV_per_atom": -0.431, "energy_above_hull_meV_per_atom": 3, "cohesive_energy_eV_per_atom": 4.71, "band_gap_eV": 0.0, "states_at_fermi_level_per_eV_per_atom": 0.66, "unenhanced_sommerfeld_coefficient_mJ_per_K2_per_mol_of_atoms": 1.56, "density_g_per_cm3": 5.49, "volume_Å3_per_atom": 15.8, "magnetic_order": "none", "dimensions_of_bonding": 3, "is_polar": false, "nearest_neighbours_Å": {"Sc–Ni": 2.71, "Sc–Cu": 2.75}, "neighbours": {"Sc1": "6 Ni (4 at 2.72 and 2 at 2.76 Å), 2 Cu at 2.75 Å and 6 Sc (1 at 3.10, 4 at 3.18 and 1 at 3.21 Å)", "Sc2": "7 Ni at 2.71 to 2.75 Å, 1 Cu at 2.76 Å and 6 Sc (3 at 3.13, 2 at 3.18 and 1 at 3.19 Å)", "Ni1": "8 Sc (4 at 2.72 and 4 at 2.75 Å), 2 Cu at 3.16 Å and 4 Ni at 3.16 Å", "Ni2": "8 Sc (2 at 2.71, 2 at 2.72 and 4 at 2.73 Å) and 6 Ni (4 at 3.16 and 2 at 3.17 Å)", "Ni3": "8 Sc (2 at 2.72, 4 at 2.75 and 2 at 2.76 Å), 4 Ni (2 at 3.15 and 2 at 3.16 Å) and 2 Cu at 3.17 Å", "Cu": "8 Sc (4 at 2.75 and 4 at 2.76 Å) and 6 Ni (2 at 3.16 and 4 at 3.17 Å)"}, "lowest_mixture_of_other_formulas": [{"formula": "ScNi", "space_group": "Pm-3m", "share_of_atoms": 0.5, "formation_energy_eV_per_atom": -0.466, "structure_is_from": "the Materials Project"}, {"formula": "Sc3Ni2Cu", "space_group": "P4/mmm", "share_of_atoms": 0.5, "formation_energy_eV_per_atom": -0.402, "structure_is_from": "Alexandria"}], "energy_above_that_mixture_meV_per_atom": 3}, "notes_on_the_results": {"notes": ["The relaxed crystal is itself among the listed phases, one from Alexandria.", "No lower state came from starting with parallel or opposed spins."]}, "run_times": {"relaxation_and_ground_state": ["The learned potential PET-OMat, first guess at the structure, which DFT may not use (12 atoms): 8 s on 4 vCPUs (Intel Xeon).", "r²SCAN single point, 10 runs (12 atoms): from 14 s (162 k-points, light settings) to 43 s (162 k-points, spin-polarised, light settings) on 4 vCPUs (AMD EPYC), summing to 4.8 min.", "r²SCAN single point (12 atoms, 480 k-points): 14 s on 16 vCPUs (AMD EPYC).", "r²SCAN relaxation (12 atoms, 192 k-points, 4 steps): 12 s on 16 vCPUs (AMD EPYC).", "r²SCAN single point with band energies (12 atoms, 216 k-points, bands at 214 k-points): 16 s on 16 vCPUs (AMD EPYC).", "Together these used 31 vCPU-minutes."]}}